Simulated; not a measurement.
{"formula": "SmRu2Si2", "space_group": "I4/mmm", "property": "optical response and colour of a metal", "method": {"name": "r²SCAN", "program": "our DFT code", "known_error": "In our tests on 21 metals, its reflectance near 633 nm missed the measured one by 4 percentage points in the median, but by 19 to 28 in copper, TiN and AuAl₂, and in an earlier test by 38 in VN."}, "notes": ["The spectrum is that of independent particles, without local fields or spin–orbit coupling. The free electrons' damping isn't calculated, but taken as 0.1 eV. The transitions between bands are smeared by 0.1 eV, and their lifetimes, which would smooth peaks and dips, are left out.", "A reflectance is a flat surface's at normal incidence, and the colour is that of its mirror reflection in daylight. They and ε are means over polarisations. The film is free-standing and has that mean ε, and the sunlight is AM1.5G. The sphere is far smaller than the wavelength, and a value for a range is a mean over photon energy.", "The 4f electrons of Sm are held in the core, so every transition from or to them is missing.", "The lowest plasmon is taken as the first energy at which ε₁ rises through zero with an ε₂ under 2, or under 5 if that zero is sharp. The strongest peak of energy loss can lie far higher. Over 8 eV ε₁ often grazes zero, so the plasmon can be many eV wide, and another zero could have counted. Its energy hasn't been tested against measurement.", "The remaining notes are on the crystal's structure and ground state.", "Sm is calculated as trivalent, with its 4f electrons held in the core, so their moment and levels are left out. Its PAW file is pslibrary's, regenerated with an added f projector that was set by agreement with VASP."], "structure": {"cell": {"a": 4.184, "c": 9.678}, "sites": [["Sm", "2a", 0, 0, 0], ["Ru", "4d", 0, 0.5, 0.25], ["Si", "4e", 0, 0, 0.3649]], "relaxed_in": "r²SCAN", "starting_structure": "a calculated one from the Materials Project"}, "values": {"unscreened_plasma_energy_of_free_electrons_eV": 4.75, "least_unscreened_plasma_energy_over_polarisations_eV": 4.12, "polarisation_of_plasmon_and_onset": "along c", "lowest_plasmon_eV": 18.06, "interband_onset_eV": null, "reflectance_percent": {"450 nm": 37, "550 nm": 47, "633 nm": 48, "650 nm": 47}, "permittivity_at_633_nm": {"ε1": 5.1, "ε2": 16}, "interband_ε2": {"0.5 eV": 39, "0.75 eV": 30, "1 eV": 16, "1.25 eV": 14, "1.5 eV": 9.7, "2 eV": 16, "3 eV": 10, "5 eV": 10}, "colour_CIELAB": {"L*": 74, "a*": -4, "b*": 10, "C*": 10}, "sunlight_absorbed_by_an_opaque_piece_percent": 48, "daylight_through_a_10_nm_film_percent": 30, "width_of_hyperbolic_range_eV": 0.0, "absorption_of_a_small_sphere_in_water_um2_per_um3": {"400 to 700 nm": 18, "700 to 1350 nm": 8.4}, "mean_interband_ε2_from_800_to_2500_nm": 21}, "ground_state": {"method": "r²SCAN", "program": "our DFT code", "energy_above_hull_meV_per_atom": 0, "magnetic_order_without_4f_moments": "none"}, "notes_on_the_results": {"notes": ["The free electrons' plasma energy is 4.75 eV (4.1 across c and 5.8 along c). The plasmon is given for light polarised along c, where the crystal conducts best. That polarisation's ε₁ first rises through zero at 2.58 eV, but with an ε₂ of 6.1 that is too damped to count as a plasmon. The lowest zero that is sharp, or has little loss, is the plasmon at 18.06 eV.", "Up to 8 eV, the mean ε₂ of the transitions between bands has local peaks of 40 at 0.6 eV, 16 at 2.0 eV, 11 at 4.8 eV and 9.9 at 7.6 eV. For light polarised along c, the ε₂ of the transitions between bands is already over 1 at 0.3 eV, the lowest energy that is looked at, so no onset is given. A clear window, in which it stays under 1 just above the plasmon, is looked for only where the plasmon lies under 5 eV.", "At 633 nm, by axis, ε is 8.6 + 18i across c and −1.9 + 12i along c.", "The absorption of a small sphere of it in water has no strong, clear peak between 0.5 and 5 eV, but rises to 42 μm² per μm³ by 5 eV. The sphere's plasmon needs ε₁ near −3.5 and a small ε₂.", "From 1.35 eV to 2.52 eV, ε₁ is negative for one polarisation and positive for another, and that is the widest of several such stretches. But to count as hyperbolic it has to be larger in size than ε₂ in both, and no such range is 0.05 eV wide. Within that stretch it comes nearest at 1.56 eV, where ε is 6.4 + 10i across c and −6.2 + 10i along c."]}, "run_times": {"this_property": ["Our DFT code, r²SCAN single point with independent-particle optics (5 atoms, 864 k-points, 41 empty bands): 2.7 min on 4 vCPUs (AMD EPYC)."]}}